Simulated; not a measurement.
{"formula": "LaCmCl6", "space_group": "P-6", "property": "refractive index and optical absorption", "method": {"name": "r²SCAN+rVV10 by independent particles, moved to HSE06's gap, without excitons, local fields, phonons or spin–orbit coupling", "program": "dft", "known_error": "We have no test on magnets, and in our tests on 54 other crystals with direct gaps over 1.2 eV, it missed the refractive index measured below the gap by 3% on average."}, "notes": ["Spin–orbit coupling, which is left out, narrows the band gap by an estimated 0.35 eV, and may move the onsets by as much.", "The onsets share the error of HSE06's gap. We have no test on such magnets, and in our tests on four magnetic dioxides of actinides HSE06 missed the measured gap by 0.3 eV on average.", "The remaining notes are on the crystal's structure and ground state.", "Nearly all the compounds of Cm from which the hull is built are copies of like elements' compounds, so a missing competing phase is likelier than usual.", "The gap of a halide in r²SCAN+rVV10 is typically 25 to 35% too narrow, by our tests.", "With spin–orbit coupling a gap in r²SCAN+rVV10 is usually too narrow, so it needn't be nearer the real one than the gap without.", "r²SCAN+rVV10 can choose the wrong magnetic order, or give one to a crystal that really has none."], "values": {"refractive_index_at_long_wavelengths": 1.89, "electronic_permittivity": 3.58, "refractive_index_at_589_nm": 1.92, "refractive_index_at_589_nm_by_polarisation": {"across c": 1.91, "along c": 1.95}, "birefringence_at_long_wavelengths": 0.038, "birefringence_at_589_nm": 0.04, "abbe_number": 43, "onset_of_direct_absorption_at_1_per_μm_eV": 5.69, "onset_above_band_gap_eV": 0.06, "onset_of_direct_absorption_at_10_per_μm_eV": 5.75, "direct_absorption_at_589_nm_per_μm": 0, "efficiency_of_an_ideal_solar_cell_0.5_μm_thick_by_direct_absorption_percent": 0.0}, "structure": {"cell": {"a": 7.408, "c": 4.284}, "sites": [["La", "1a", 0, 0, 0], ["Cm", "1d", "1/3", "2/3", 0.5], ["Cl", "3j", 0.0569, 0.424, 0], ["Cl", "3k", 0.284, 0.253, 0.5]], "relaxed_in": "r²SCAN+rVV10", "starting_structure": "a guess, made by putting other elements into another crystal's structure, with its cell estimated from like compounds, by learned potentials and a fit to DFT's volumes"}, "ground_state": {"method": "r²SCAN+rVV10", "program": "dft", "energy_above_hull_meV_per_atom": 4, "magnetic_order": "antiferromagnetic"}, "notes_on_the_results": {"notes": ["Every transition is moved up by 1.66 eV, which makes the least direct gap 5.65 eV, as in HSE06. That is also its band gap, to within 0.02 eV.", "The transition across r²SCAN+rVV10's least direct gap is forbidden or nearly so: its Kane energy 2|p|²/m is under 0.01 eV. The first transition at that point whose mean Kane energy is 1 eV or more lies 2.29 eV higher.", "Up to 13 eV, the mean ε₂, smoothed by 0.1 eV, has peaks of 1.7 at 6.5 eV and 6.6 at 8.9 eV.", "In a magnet one shift for all transitions is crude, and those within an ion's own shell, which colour many such crystals, are missing. If p, d or f levels of Cm form a band edge, spin–orbit coupling mixes them, which can brighten a weak or forbidden transition, though not one that parity forbids. r²SCAN+rVV10 misplaces the f levels of La and Cm, so the transitions from or to them are unreliable."]}, "run_times": {"this_property": ["HSE06 single point with band energies (16 atoms, 16 k-points, bands at 5 k-points, spin-polarised): 4.7 min on 16 vCPUs (Intel Xeon).", "r²SCAN+rVV10 single point with independent-particle optics, 2 runs (16 atoms, 180 k-points, spin-polarised): 2.1 min (1 k-point for the optics, 85 empty bands) and 44 min (122 empty bands, k·p interpolation between the k-points) on 16 vCPUs (Intel Xeon).", "Together these used 14 vCPU-hours."]}}